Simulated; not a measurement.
{"formula": "Tl2MnZr2Se6", "space_group": "C2/m", "property": "relaxed structure and formation energy", "method": {"name": "r²SCAN+rVV10", "program": "our DFT code"}, "notes": ["A learned potential took the relaxation's first steps, and DFT finished it. No distortion of lower symmetry was looked for, except any that an order of spins or orbitals brings, so the crystal may be unstable against one.", "The values with spin–orbit coupling rest on a further run, with no atom moved and the spins started along c. All the others leave it out. In our tests on six compounds, our DFT code and VASP differed by 0.01 eV per atom on average in the coupling's effect on the formation energy.", "The hull is built from a list of measured and predicted phases of these elements, in the same method. Most of those were relaxed by a learned potential and then loosely by DFT, which in a few left the potential's cell as it was.", "In our tests the cohesive energies of 22 transition metals missed by 0.4 eV per atom on average, and a compound carries its elements' errors in proportion.", "Without spin–orbit coupling, which lowers free atoms of Tl, Pb, Bi and Po, the cohesive energy is too high.", "A label such as Se1 counts that element's sites, in the structure's order.", "Our list of phases has no other structure of this formula, so none was compared.", "Its gap is called direct or indirect in the zone of the magnetic cell, which is twice as large as the crystal's primitive cell and folds its bands.", "Without a U, the gap in r²SCAN+rVV10 of a compound with moments on an open d shell can be several times too narrow.", "r²SCAN+rVV10 can choose the wrong magnetic order, or give one to a crystal that really has none."], "structure": {"cell": {"a": 6.684, "b": 11.551, "c": 8.052, "beta": 105.96}, "sites": [["Tl", "4g", 0, 0.1663, 0], ["Mn", "2c", 0, 0, 0.5], ["Zr", "4h", 0, 0.3324, 0.5], ["Se", "4i", 0.2718, 0, 0.3027], ["Se", "8j", 0.235, 0.1669, 0.6984]], "relaxed_in": "r²SCAN+rVV10", "before_relaxation": {"source": "a calculated one from the Alexandria database", "space_group": "C2/m", "cell": {"a": 6.711, "b": 11.657, "c": 8.196, "beta": 106.03}, "sites": [["Tl", "4g", 0, 0.1675, 0], ["Mn", "2c", 0, 0, 0.5], ["Zr", "4h", 0, 0.3324, 0.5], ["Se", "4i", 0.2668, 0, 0.3063], ["Se", "8j", 0.2338, 0.1664, 0.6963]]}}, "values": {"formation_energy_eV_per_atom": -1.158, "energy_above_hull_meV_per_atom": 12, "cohesive_energy_eV_per_atom": 4.46, "band_gap_eV": 0.9, "gap_is_direct": false, "least_direct_gap_eV": 0.99, "density_g_per_cm3": 6.22, "volume_Å3_per_atom": 27.17, "magnetic_order": "antiferromagnetic", "kind_of_order_is_decided_in_this_method": true, "net_moment_μB_per_formula_unit": 0.0, "formation_energy_with_spin_orbit_eV_per_atom": -1.131, "band_gap_with_spin_orbit_eV": 0.85, "dimensions_of_bonding": 3, "is_polar": false, "nearest_neighbours_Å": {"Zr–Se": 2.69, "Mn–Se": 2.71, "Tl–Se": 3.22}, "neighbours": {"Tl": "6 Se (2 at 3.22, 2 at 3.23 and 2 at 3.24 Å)", "Mn": "6 Se (4 at 2.71 and 2 at 2.72 Å) [MnSe₆ octahedron]", "Zr": "6 Se (2 at 2.69 and 4 at 2.70 Å) [ZrSe₆ octahedron]", "Se1": "2 Zr at 2.70 Å, 1 Mn at 2.72 Å and 2 Tl at 3.24 Å", "Se2": "2 Zr at 2.69 and 2.70 Å, 1 Mn at 2.71 Å and 2 Tl at 3.22 and 3.23 Å"}, "shortest_distances_of_other_pairs_Å": {"Mn–Zr": 3.84, "Tl–Tl": 3.84, "Zr–Zr": 3.85}, "lowest_mixture_of_other_formulas": [{"formula": "Tl2ZrSe3", "space_group": "P2_1/m", "share_of_atoms": 0.545, "formation_energy_eV_per_atom": -1.051, "structure_is_by_analogy": true}, {"formula": "ZrSe2", "space_group": "P-3m1", "share_of_atoms": 0.273, "formation_energy_eV_per_atom": -1.57, "structure_is_from": "the Materials Project"}, {"formula": "MnSe", "space_group": "P6_3/mmc", "share_of_atoms": 0.182, "formation_energy_eV_per_atom": -0.93, "structure_is_from": "the Materials Project"}], "energy_above_that_mixture_meV_per_atom": 12}, "notes_on_the_results": {"notes": ["Through its 6 Se, Tl shares edges with 3 Tl, 2 Mn and 4 Zr, and corners with 2 Mn and 4 Zr. Through its 6 Se, Mn shares edges with 4 Tl and 6 Zr, and corners with 4 Tl. Through its 6 Se, Zr shares edges with 4 Tl, 3 Mn and 3 Zr, and corners with 4 Tl.", "The formation energy is relative to hcp Tl, antiferromagnetic δ-Mn (lower in r²SCAN+rVV10 than its usual form), ω-Zr (lower in r²SCAN+rVV10 than its usual form) and trigonal Se.", "The relaxed crystal is itself among the listed phases, one from Alexandria."], "on_the_method": {"known_error": "On compounds with a large volume per atom in our tests, it missed measured formation enthalpies by 0.06 eV per atom and volumes by 1.7% on average. Its competing phases and elements may have used any of our builds. Put on one zero, their energies agreed within 0.13 meV per atom in nine of ten, but about one magnetic run in fifty ended in another state."}}, "run_times": {"relaxation_and_ground_state": ["The learned potential PET-OMat, first guess at the structure, which DFT may not use (11 atoms): 11 s on 4 vCPUs (AMD EPYC).", "Our DFT code, r²SCAN+rVV10 single point, 6 runs (11 atoms, spin-polarised): from 17 s (32 k-points, light settings) to 19 s (42 k-points, light settings) on 4 vCPUs (Intel Xeon), summing to 1.8 min.", "Our DFT code, r²SCAN+rVV10 single point, 5 runs (22 atoms, spin-polarised, light settings): from 8 s (21 k-points) to 19 s (18 k-points) on 16 vCPUs, summing to 60 s.", "Our DFT code, r²SCAN+rVV10 relaxation, 4 runs (spin-polarised): from 19 s (11 atoms, 180 k-points, 4 steps) to 42 s (22 atoms, 90 k-points, 4 steps) on 16 vCPUs, summing to 2.1 min.", "Our DFT code, r²SCAN+rVV10 relaxation (22 atoms, 72 k-points, spin-polarised, 4 steps): 16 min on 32 vCPUs (Intel Xeon).", "Our DFT code, r²SCAN+rVV10 single point (22 atoms, 72 k-points, spin-polarised): 6.0 min on 32 vCPUs (Intel Xeon).", "Our DFT code, r²SCAN+rVV10 single point with band energies, 5 runs (22 atoms, spin-polarised): from 20 s (12 k-points, bands at 14 k-points) to 3.5 min (90 k-points, bands at 102 k-points) on 16 vCPUs, summing to 7.2 min.", "Our DFT code, r²SCAN+rVV10+SOC single point with band energies (22 atoms, 12 k-points, bands at 14 k-points): 55 s on 16 vCPUs (Intel Xeon).", "Together these used 15 vCPU-hours."]}}